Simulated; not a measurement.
{"material": "amorphous Tb₀.₈Si₀.₂O₀.₉₇N₀.₄₂ on monolayer MoS₂", "family": "amorphous insulators on monolayer channels", "design": {"channel": "MoS2", "host": "Tb", "guest": "Si", "share": 0.2, "nitrogen": 0.3}, "what": "one periodic stack of amorphous Tb₀.₈Si₀.₂O₀.₉₇N₀.₄₂ and monolayer MoS₂, with two interfaces", "formula": "Mo12Tb40H8N22O51S24Si10", "method": "A stack is periodic, with one perfect trigonal prismatic sheet of 12 formula units between the two faces of a film of the insulator. The film was melted and quenched alone by the learned potential PET-MAD, with every mass set to 25 u, and four hydrogens on each face, which extra anions balance (two H₂O in an oxide). Restraints kept it within 21 Å, the anions apart, and each hydrogen on an anion near its face. That potential, with D3's dispersion, laid the sheet on the film and set the stack's height. Then r²SCAN+rVV10 relaxed its atoms for up to about eight steps at Γ, and r²SCAN at one other k-point lined up the sheet and the film's middle by the potentials at their atoms. The insulator's edges are medians over 6 cells of the glass alone, which PET-MAD quenched and r²SCAN relaxed. They are from PBE0 with 1/ε∞ of exact exchange, in one snapshot of PET-MAD's zero-point and 300 K vibrations. The sheet is cut from the 2H crystal, as r²SCAN+rVV10 relaxes that. Its edges are the free sheet's in HSE06, each moved as spin–orbit coupling moves r²SCAN's. The code is our DFT code, but for the crystal, the spin–orbit shifts and the glass's ε∞, which are VASP's.", "check_against_measurements": {"summary": "This method failed its check, against 20 barriers for holes by photoemission on MoS₂ and WS₂ of one or more layers. A change of insulator was 1.31 eV off (root mean square), where 0.5 was allowed and predicting no change gives 1.28. The values were 1.0 eV off, and the worst, one each of TiO₂ and ZnO, 2.5 eV. Three changes of channel on silica were 0.95 eV off, against 0.57. Six conduction edges by internal photoemission were from 0.4 eV too low to 1.4 eV too high. These figures are from before hydrogen was tethered to the anions in the melt. The channel's gap, which the barrier for electrons subtracts, is unchecked, as are the density, the permittivity and the bonds.", "properties": {}}, "known_limit": "Where our DFT code holds a lanthanide's 4f shell in the core, it uses pslibrary's PAW files with an added f projector. That projector was set by agreement with VASP, so a repeat in VASP isn't wholly independent.", "caveats": ["The barriers rest on the dipoles of the film's faces, which the potential and the assumed amount of hydrogen set, and the standard errors leave that out. The potential feels no long-range field, and nothing keeps a film unpolarised. So a stack's barriers are for the film's middle, between faces whose own can differ by 2 eV. An insulator that is grown on a sheet may meet it quite differently, and its screening of the sheet's gap isn't included.", "A stack has a gap if r²SCAN gives it over 0.3 eV at its one k-point. The others are averaged in, and the mean is unsound if they are the majority.", "The learned potential treated Tb as Y. DFT has Tb with its 4f shell in the core, so the edges leave out any 4f levels.", "By our own rule, a cell is partly crystallised if its cations' strongest Bragg peak is over half a perfect crystal's. Glassy ones have 0.15 to 0.4 of it, and some lie between.", "The hybrid's gaps of these glasses can miss those of real films by about 2 eV either way. Silica's is 9.9 eV against a measured 8.9 (Afanas'ev and Stesmans, 2000).", "The quick quench leaves defects in some films, such as molecules of water, or silicon with under four anions."], "this_stack": {"electron_barrier_ev": null, "hole_barrier_ev": null, "r2scan_gap_at_one_k_point_ev": 0.106}, "mean_of_all_stacks": {"electron_barrier_ev": null, "hole_barrier_ev": null, "percent_with_a_gap": 25.0}, "partly_crystallised": false, "strongest_bragg_peak_of_the_cations": 0.264, "closest_pair_across_without_hydrogen": {"atoms": "S–O", "angstrom": 2.8}, "hydrogens_on_no_anion": 0, "oxygens_with_two_or_more_hydrogens": 0, "silicons_with_under_four_anions": 1, "quench_ps": 14.7, "structure_from_learned_potential": {"lattice_angstrom": [[11.0, 0.0, 0.0], [-5.5, 9.526, 0.0], [0.0, 0.0, 25.923]], "sites_fractional": [["Mo", 0.1812, 0.6664, 0.0631], ["S", 0.848, 0.3316, 0.0027], ["S", 0.8471, 0.3308, 0.1228], ["Mo", 0.3479, 0.9982, 0.0624], ["S", 0.0152, 0.6649, 0.0025], ["S", 0.0148, 0.6662, 0.1229], ["Mo", 0.1821, 0.1641, 0.0624], ["S", 0.8471, 0.8306, 0.0028], ["S", 0.8487, 0.8315, 0.1228], ["Mo", 0.3496, 0.5, 0.0625], ["S", 0.0128, 0.1634, 0.0036], ["S", 0.013, 0.164, 0.1217], ["Mo", 0.5141, 0.8312, 0.0629], ["S", 0.1818, 0.5008, 0.003], ["S", 0.1816, 0.4987, 0.1226], ["Mo", 0.5176, 0.3314, 0.0619], ["S", 0.1815, 0.9983, 0.002], ["S", 0.1813, 0.9981, 0.1223], ["Mo", 0.6817, 0.6651, 0.0633], ["S", 0.3494, 0.3326, 0.0027], ["S", 0.353, 0.3333, 0.1208], ["Mo", 0.8454, 0.9956, 0.0628], ["S", 0.5167, 0.665, 0.0035], ["S", 0.514, 0.6653, 0.1229], ["Mo", 0.6811, 0.164, 0.0625], ["S", 0.3472, 0.8318, 0.0032], ["S", 0.3478, 0.833, 0.1227], ["Mo", 0.8487, 0.4986, 0.0629], ["S", 0.5155, 0.1635, 0.0023], ["S", 0.5149, 0.1646, 0.1223], ["Mo", 0.0148, 0.8314, 0.0623], ["S", 0.683, 0.4998, 0.0026], ["S", 0.6814, 0.4976, 0.1229], ["Mo", 0.014, 0.3321, 0.0628], ["S", 0.6798, 0.9971, 0.0029], ["S", 0.6804, 0.998, 0.1228], ["N", 0.497, 0.6735, 0.5844], ["N", 0.7353, 0.3515, 0.5521], ["Tb", 0.279, 0.9218, 0.7951], ["Tb", 0.2669, 0.084, 0.4576], ["N", 0.7694, 0.999, 0.6078], ["N", 0.2893, 0.1495, 0.3728], ["O", 0.5079, 0.1965, 0.4562], ["Tb", 0.9239, 0.439, 0.495], ["Tb", 0.0827, 0.9565, 0.3507], ["O", 0.6036, 0.1412, 0.6433], ["N", 0.061, 0.6356, 0.5499], ["Tb", 0.4589, 0.4786, 0.6401], ["Tb", 0.8002, 0.1146, 0.8125], ["O", 0.667, 0.5174, 0.6558], ["N", 0.5877, 0.5807, 0.7983], ["Tb", 0.7708, 0.3258, 0.267], ["Si", 0.121, 0.3518, 0.7873], ["O", 0.0179, 0.937, 0.43], ["Tb", 0.2388, 0.2072, 0.8508], ["O", 0.1114, 0.4568, 0.4474], ["O", 0.7644, 0.4533, 0.7494], ["Si", 0.7688, 0.7793, 0.2864], ["Tb", 0.7879, 0.0433, 0.3241], ["Tb", 0.2129, 0.5717, 0.5788], ["O", 0.9568, 0.141, 0.3792], ["N", 0.0731, 0.1984, 0.665], ["Tb", 0.9753, 0.7652, 0.4894], ["Tb", 0.8611, 0.5556, 0.6056], ["O", 0.1092, 0.5241, 0.3448], ["O", 0.2094, 0.8633, 0.4787], ["Tb", 0.1337, 0.133, 0.5858], ["O", 0.3697, 0.1801, 0.7874], ["Tb", 0.2422, 0.8795, 0.5651], ["O", 0.1965, 0.2667, 0.4619], ["Tb", 0.4454, 0.3949, 0.2448], ["O", 0.9229, 0.258, 0.2911], ["O", 0.4459, 0.2685, 0.8863], ["Si", 0.047, 0.8444, 0.6808], ["Si", 0.4754, 0.5684, 0.5342], ["N", 0.804, 0.4947, 0.8629], ["Tb", 0.2283, 0.56, 0.8724], ["O", 0.36, 0.2479, 0.6392], ["O", 0.1346, 0.942, 0.6316], ["O", 0.4008, 0.4232, 0.7229], ["O", 0.166, 0.8119, 0.3584], ["Tb", 0.9412, 0.0867, 0.4597], ["O", 0.6181, 0.86, 0.698], ["O", 0.1111, 0.9718, 0.8375], ["Si", 0.8135, 0.648, 0.8607], ["Tb", 0.8565, 0.0014, 0.688], ["N", 0.8235, 0.9388, 0.2573], ["N", 0.4371, 0.7067, 0.8969], ["Tb", 0.5067, 0.2153, 0.5843], ["O", 0.3186, 0.5232, 0.508], ["O", 0.7857, 0.9887, 0.8836], ["Tb", 0.2431, 0.7095, 0.4091], ["O", 0.9832, 0.9783, 0.5309], ["Si", 0.4262, 0.5243, 0.7731], ["N", 0.1778, 0.6873, 0.8046], ["Tb", 0.3237, 0.3808, 0.3809], ["Tb", 0.74, 0.628, 0.7293], ["Tb", 0.7286, 0.259, 0.7087], ["N", 0.688, 0.793, 0.3446], ["Tb", 0.5954, 0.0573, 0.4746], ["N", 0.8507, 0.5608, 0.4468], ["O", 0.823, 0.2244, 0.4566], ["O", 0.2138, 0.2982, 0.2159], ["Tb", 0.2178, 0.6632, 0.7064], ["O", 0.9652, 0.4842, 0.2349], ["Tb", 0.2524, 0.1851, 0.7147], ["O", 0.2922, 0.1022, 0.5453], ["N", 0.9064, 0.7554, 0.3043], ["Si", 0.1666, 0.3824, 0.4897], ["N", 0.1152, 0.9333, 0.7382], ["O", 0.6829, 0.1662, 0.3429], ["O", 0.2239, 0.4854, 0.6527], ["Tb", 0.9265, 0.3391, 0.3754], ["Tb", 0.5184, 0.2309, 0.361], ["O", 0.8292, 0.1496, 0.7324], ["Tb", 0.6247, 0.4355, 0.4781], ["N", 0.5527, 0.4416, 0.3953], ["O", 0.469, 0.8792, 0.4258], ["Si", 0.068, 0.3489, 0.6724], ["O", 0.0328, 0.6887, 0.6819], ["Tb", 0.129, 0.4204, 0.2604], ["N", 0.2852, 0.4462, 0.8132], ["O", 0.4144, 0.6602, 0.7467], ["O", 0.6668, 0.2018, 0.7972], ["Tb", 0.5959, 0.3439, 0.8186], ["O", 0.8692, 0.9276, 0.7796], ["O", 0.3831, 0.62, 0.3874], ["Tb", 0.5377, 0.9099, 0.6237], ["Tb", 0.752, 0.8368, 0.5528], ["O", 0.596, 0.8976, 0.7993], ["O", 0.5921, 0.6346, 0.4886], ["N", 0.9333, 0.3719, 0.6513], ["Si", 0.516, 0.8342, 0.746], ["O", 0.2998, 0.7675, 0.6275], ["O", 0.9993, 0.3499, 0.8247], ["O", 0.4815, 0.9986, 0.5532], ["O", 0.5526, 0.2959, 0.2762], ["O", 0.0965, 0.4198, 0.7342], ["O", 0.4017, 0.8833, 0.7318], ["N", 0.0602, 0.3187, 0.5417], ["O", 0.8208, 0.6831, 0.5539], ["O", 0.7217, 0.934, 0.4804], ["O", 0.8362, 0.4609, 0.3327], ["O", 0.8844, 0.8114, 0.6775], ["Tb", 0.4475, 0.6693, 0.3028], ["Tb", 0.0559, 0.6529, 0.2935], ["N", 0.622, 0.6403, 0.2527], ["Tb", 0.5832, 0.7614, 0.4216], ["O", 0.1732, 0.3296, 0.9023], ["Tb", 0.9525, 0.5238, 0.7995], ["O", 0.4745, 0.423, 0.5512], ["Tb", 0.8378, 0.2211, 0.5872], ["Si", 0.9994, 0.9019, 0.7897], ["O", 0.1043, 0.1984, 0.7802], ["N", 0.2703, 0.6718, 0.2583], ["N", 0.332, 0.4419, 0.3002], ["O", 0.9128, 0.7238, 0.8008], ["Tb", 0.772, 0.5942, 0.3685], ["Tb", 0.6327, 0.7698, 0.8562], ["H", 0.1599, 0.2203, 0.1932], ["H", 0.2941, 0.7237, 0.2238], ["H", 0.6406, 0.6705, 0.2149], ["H", 0.8751, 0.9639, 0.2233], ["H", 0.451, 0.7893, 0.9191], ["H", 0.1096, 0.2861, 0.9307], ["H", 0.805, 0.0147, 0.9193], ["H", 0.4737, 0.3001, 0.9211]]}, "structure_after_r2scan": {"lattice_angstrom": [[11.0, 0.0, 0.0], [-5.5, 9.526, 0.0], [0.0, 0.0, 25.923]], "sites_fractional": [["Mo", 0.1744, 0.6516, 0.0683], ["S", 0.8424, 0.3183, 0.0072], ["S", 0.84, 0.3164, 0.1282], ["Mo", 0.3419, 0.9851, 0.0672], ["S", 0.0088, 0.6509, 0.0073], ["S", 0.0083, 0.6521, 0.1284], ["Mo", 0.1754, 0.1513, 0.0672], ["S", 0.8407, 0.8166, 0.0071], ["S", 0.8415, 0.8169, 0.1277], ["Mo", 0.3427, 0.4855, 0.0672], ["S", 0.0068, 0.1502, 0.0078], ["S", 0.0067, 0.1491, 0.1272], ["Mo", 0.5077, 0.8161, 0.0675], ["S", 0.175, 0.4866, 0.0075], ["S", 0.1756, 0.4846, 0.1284], ["Mo", 0.5107, 0.3179, 0.0662], ["S", 0.1751, 0.9849, 0.0067], ["S", 0.1753, 0.9848, 0.1277], ["Mo", 0.6739, 0.6503, 0.0679], ["S", 0.3424, 0.3185, 0.0068], ["S", 0.3469, 0.3189, 0.1261], ["Mo", 0.84, 0.9827, 0.0675], ["S", 0.5085, 0.6507, 0.007], ["S", 0.5071, 0.6501, 0.1284], ["Mo", 0.6749, 0.1503, 0.0671], ["S", 0.3408, 0.817, 0.0074], ["S", 0.3423, 0.8192, 0.1277], ["Mo", 0.8429, 0.4849, 0.0679], ["S", 0.5089, 0.1499, 0.0063], ["S", 0.5091, 0.1516, 0.1273], ["Mo", 0.0086, 0.8177, 0.0672], ["S", 0.6776, 0.486, 0.0067], ["S", 0.6745, 0.4831, 0.1281], ["Mo", 0.008, 0.318, 0.068], ["S", 0.6736, 0.9825, 0.0071], ["S", 0.6742, 0.9836, 0.128], ["N", 0.4968, 0.6802, 0.581], ["N", 0.735, 0.3536, 0.5481], ["Tb", 0.2774, 0.9216, 0.7954], ["Tb", 0.2685, 0.0909, 0.4581], ["N", 0.7697, 0.0055, 0.6064], ["N", 0.2918, 0.1647, 0.3696], ["O", 0.5086, 0.1986, 0.4524], ["Tb", 0.9239, 0.4442, 0.4914], ["Tb", 0.092, 0.9701, 0.3469], ["O", 0.5978, 0.1453, 0.6454], ["N", 0.0628, 0.6416, 0.5451], ["Tb", 0.4572, 0.4847, 0.6389], ["Tb", 0.8006, 0.1164, 0.8112], ["O", 0.666, 0.5165, 0.6545], ["N", 0.5865, 0.5836, 0.7977], ["Tb", 0.772, 0.3302, 0.2627], ["Si", 0.1209, 0.3518, 0.7861], ["O", 0.0286, 0.949, 0.426], ["Tb", 0.2379, 0.2094, 0.8506], ["O", 0.1121, 0.4539, 0.4426], ["O", 0.7674, 0.4629, 0.7499], ["Si", 0.7739, 0.7836, 0.2871], ["Tb", 0.7971, 0.0521, 0.321], ["Tb", 0.2134, 0.5744, 0.5768], ["O", 0.9641, 0.1501, 0.3755], ["N", 0.0737, 0.2016, 0.6635], ["Tb", 0.9757, 0.7703, 0.4862], ["Tb", 0.8614, 0.5611, 0.6039], ["O", 0.1157, 0.5264, 0.339], ["O", 0.2139, 0.8691, 0.4751], ["Tb", 0.1378, 0.1418, 0.5841], ["O", 0.3689, 0.1799, 0.7886], ["Tb", 0.2416, 0.8836, 0.5643], ["O", 0.2012, 0.2709, 0.4606], ["Tb", 0.4453, 0.3967, 0.2421], ["O", 0.9249, 0.264, 0.2863], ["O", 0.4474, 0.2819, 0.8876], ["Si", 0.0466, 0.8473, 0.6794], ["Si", 0.4748, 0.574, 0.5313], ["N", 0.8037, 0.4972, 0.8657], ["Tb", 0.2285, 0.5589, 0.8731], ["O", 0.3564, 0.2543, 0.6363], ["O", 0.1391, 0.9505, 0.6318], ["O", 0.3995, 0.4225, 0.7228], ["O", 0.1821, 0.8298, 0.3541], ["Tb", 0.9455, 0.0943, 0.4584], ["O", 0.6164, 0.8592, 0.6983], ["O", 0.108, 0.9748, 0.8373], ["Si", 0.8213, 0.6541, 0.8629], ["Tb", 0.8576, 0.0044, 0.6863], ["N", 0.8628, 0.9475, 0.259], ["N", 0.4405, 0.7045, 0.9013], ["Tb", 0.5083, 0.2202, 0.5854], ["O", 0.3184, 0.5302, 0.5044], ["O", 0.7871, 0.9902, 0.8837], ["Tb", 0.2512, 0.7298, 0.41], ["O", 0.9878, 0.9801, 0.5277], ["Si", 0.4252, 0.5247, 0.7725], ["N", 0.179, 0.688, 0.8105], ["Tb", 0.3178, 0.3938, 0.3785], ["Tb", 0.7404, 0.6341, 0.7283], ["Tb", 0.7366, 0.2714, 0.7074], ["N", 0.6894, 0.8026, 0.3411], ["Tb", 0.6011, 0.0681, 0.4768], ["N", 0.846, 0.5635, 0.4417], ["O", 0.8252, 0.2274, 0.4527], ["O", 0.2062, 0.2806, 0.2201], ["Tb", 0.2146, 0.6622, 0.7031], ["O", 0.9692, 0.494, 0.2308], ["Tb", 0.2513, 0.1844, 0.713], ["O", 0.2956, 0.1075, 0.5438], ["N", 0.912, 0.7603, 0.3071], ["Si", 0.1691, 0.3865, 0.4871], ["N", 0.1105, 0.9301, 0.7381], ["O", 0.6866, 0.1695, 0.3372], ["O", 0.2294, 0.4893, 0.6517], ["Tb", 0.9308, 0.346, 0.3727], ["Tb", 0.5188, 0.2236, 0.3588], ["O", 0.8299, 0.1532, 0.7307], ["Tb", 0.6246, 0.4381, 0.4793], ["N", 0.5411, 0.4309, 0.3928], ["O", 0.4743, 0.8916, 0.4253], ["Si", 0.0722, 0.3532, 0.671], ["O", 0.0327, 0.6918, 0.6787], ["Tb", 0.1309, 0.426, 0.2563], ["N", 0.2845, 0.4448, 0.8132], ["O", 0.4105, 0.6589, 0.7465], ["O", 0.6756, 0.2134, 0.7962], ["Tb", 0.5945, 0.3486, 0.8181], ["O", 0.8644, 0.924, 0.7784], ["O", 0.3871, 0.6331, 0.3841], ["Tb", 0.5379, 0.9176, 0.6244], ["Tb", 0.7519, 0.8413, 0.5516], ["O", 0.5898, 0.8993, 0.7996], ["O", 0.5883, 0.6356, 0.4842], ["N", 0.9416, 0.3821, 0.649], ["Si", 0.5119, 0.8328, 0.7458], ["O", 0.2976, 0.769, 0.6259], ["O", 0.0006, 0.3485, 0.8246], ["O", 0.4817, 0.0052, 0.5537], ["O", 0.5535, 0.3017, 0.2759], ["O", 0.0973, 0.4211, 0.7333], ["O", 0.3956, 0.8796, 0.7308], ["N", 0.0624, 0.3207, 0.5389], ["O", 0.8157, 0.6801, 0.5491], ["O", 0.7255, 0.9401, 0.4793], ["O", 0.8398, 0.4659, 0.3285], ["O", 0.8842, 0.8133, 0.6735], ["Tb", 0.4502, 0.6798, 0.3003], ["Tb", 0.064, 0.6597, 0.2923], ["N", 0.6357, 0.6466, 0.2526], ["Tb", 0.5875, 0.774, 0.4203], ["O", 0.168, 0.3272, 0.9057], ["Tb", 0.9507, 0.5216, 0.802], ["O", 0.4721, 0.4282, 0.5489], ["Tb", 0.8457, 0.2291, 0.585], ["Si", 0.9966, 0.9018, 0.7898], ["O", 0.1032, 0.198, 0.7787], ["N", 0.2764, 0.6822, 0.2533], ["N", 0.339, 0.4543, 0.2967], ["O", 0.9115, 0.7252, 0.803], ["Tb", 0.7581, 0.5849, 0.365], ["Tb", 0.6326, 0.7711, 0.8552], ["H", 0.1453, 0.1942, 0.2025], ["H", 0.2909, 0.7377, 0.22], ["H", 0.6707, 0.6565, 0.2153], ["H", 0.913, 0.9588, 0.2251], ["H", 0.4531, 0.7963, 0.9166], ["H", 0.0866, 0.2776, 0.9273], ["H", 0.8177, 0.0133, 0.9188], ["H", 0.4792, 0.3305, 0.9199]]}, "definitions": "The barrier for holes is the channel's valence edge less the insulator's, and that for electrons is the insulator's conduction edge less the channel's. By our own rule, the glass's valence edge passes over one filled level for every 20 anions, which in oxides usually puts it 0.2 to 0.7 eV under the highest, and with nitrogen can put it further. Its conduction edge passes over up to as many empty levels that are spread over fewer than ten atoms.", "notes_on_the_results": {"why_null": "Most of this design's stacks have no gap, so charge can cross their interfaces and pin the line-up. The mean barriers are left null, as are those of each stack with no gap."}, "run_times": ["r²SCAN and HSE06 on the channel in our DFT code, 2 runs (3 to 12 atoms): 8 to 30 s each on 16 vCPUs (AMD EPYC, Intel Xeon).", "melt, quench and vibrations of the glass with PET-MAD, 6 runs (103 atoms): 1,959 to 2,384 s each on 4 vCPUs (AMD EPYC).", "r²SCAN relaxation of the glass in our DFT code, 6 runs (103 atoms): 159 to 910 s each on 16 vCPUs (AMD EPYC, Intel Xeon).", "levels of the glass in our DFT code, once with HSE06 and twice with dielectric-dependent PBE0, 6 runs (103 atoms): 219 to 368 s each on 16 vCPUs (AMD EPYC).", "melt and quench of the film with PET-MAD, 16 runs (131 atoms): 889 to 2,569 s each on 4 vCPUs (AMD EPYC, Intel Xeon).", "relaxation of the sheet on the film with PET-MAD and D3, 16 runs (167 atoms): 389 to 765 s each on 4 vCPUs (AMD EPYC).", "r²SCAN+rVV10 relaxation of the stack in our DFT code, 16 runs (167 atoms): 89 to 169 s each on 16 vCPUs (AMD EPYC, Intel Xeon)."]}